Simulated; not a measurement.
{"formula": "Cs8In2O7", "space_group": "P2_1/c", "property": "relaxed structure and formation energy", "method": {"name": "r²SCAN+rVV10", "program": "dft"}, "notes": ["A learned potential took the relaxation's first steps, and DFT finished it. No distortion of lower symmetry was looked for, except any that an order of spins or orbitals brings, so the crystal may be unstable against one.", "The hull is built from a list of measured and predicted phases of these elements, in the same method. Most of those were relaxed by a learned potential and then loosely by DFT, which in a few left the potential's cell as it was.", "A label such as Cs1 counts that element's sites, in the structure's order.", "The formation energy is relative to bcc Cs, fcc In and O₂ molecules.", "Our list of phases has no other structure of this formula, so none was compared.", "The gap in r²SCAN+rVV10 is typically 20 to 30% too narrow, by our tests."], "values": {"formation_energy_eV_per_atom": -1.54, "energy_above_hull_meV_per_atom": 0, "cohesive_energy_eV_per_atom": 3.39, "band_gap_eV": 2.51, "gap_is_direct": false, "least_direct_gap_eV": 2.57, "density_g_per_cm3": 5.34, "volume_Å3_per_atom": 25.72, "magnetic_order": "none", "dimensions_of_bonding": 3, "is_polar": false, "nearest_neighbours_Å": {"In–O": 2.06, "Cs–O": 2.81}, "neighbours": {"Cs1": "4 O at 2.81 to 3.00 Å [CsO₄, with angles of 69 to 139°]", "Cs2": "5 O at 2.90 to 3.29 Å", "Cs3": "5 O (4 at 2.92 to 3.17 and 1 at 3.76 Å), 2 In at 3.68 and 3.72 Å and 6 Cs at 3.75 to 3.92 Å [1 more O at 4.10 Å]", "Cs4": "4 O at 2.88 to 3.17 Å [CsO₄, with angles of 67 to 142°; 1 more O at 3.82 Å]", "In": "4 O at 2.06 to 2.13 Å [InO₄ tetrahedron, angles 105 to 114°]", "O1": "2 In at 2.13 Å (180° apart) and 4 Cs (2 at 2.95 and 2 at 3.08 Å)", "O2 and O4": "1 In at 2.06 to 2.08 Å and 5 Cs at 2.81 to 3.17 Å", "O3": "1 In at 2.07 Å and 6 Cs (5 at 2.90 to 3.29 and 1 at 3.76 Å)"}, "shortest_distances_of_other_pairs_Å": {"Cs–In": 3.56, "Cs–Cs": 3.68}, "lowest_mixture_of_other_formulas": [{"formula": "Cs5InO4", "space_group": "P2_1/c", "share_of_atoms": 0.588, "formation_energy_eV_per_atom": -1.493, "structure_is_from": "OQMD"}, {"formula": "Cs3InO3", "space_group": "P2_1/c", "share_of_atoms": 0.412, "formation_energy_eV_per_atom": -1.598, "structure_is_from": "the Materials Project"}], "energy_above_that_mixture_meV_per_atom": -4}, "structure": {"cell": {"a": 7.427, "b": 18.673, "c": 7.204, "beta": 118.91}, "sites": [["Cs", "4e", 0.2201, 0.1932, 0.4563], ["Cs", "4e", 0.2334, 0.504, 0.9674], ["Cs", "4e", 0.2436, 0.7085, 0.9635], ["Cs", "4e", 0.36, 0.085, 0.0085], ["In", "4e", 0.1471, 0.5979, 0.5012], ["O", "2a", 0, 0, 0], ["O", "4e", 0.0406, 0.1781, 0.9856], ["O", "4e", 0.1579, 0.6077, 0.2211], ["O", "4e", 0.4325, 0.5986, 0.7678]], "relaxed_in": "r²SCAN+rVV10", "before_relaxation": {"source": "a calculated one from the Materials Project", "space_group": "P2_1/c", "cell": {"a": 7.491, "b": 18.858, "c": 7.311, "beta": 118.88}, "sites": [["Cs", "4e", 0.2192, 0.1929, 0.4529], ["Cs", "4e", 0.2332, 0.5039, 0.9662], ["Cs", "4e", 0.2382, 0.707, 0.9584], ["Cs", "4e", 0.3599, 0.0847, 0.0066], ["In", "4e", 0.1463, 0.5977, 0.5008], ["O", "2a", 0, 0, 0], ["O", "4e", 0.0416, 0.1777, 0.9883], ["O", "4e", 0.1572, 0.6065, 0.2234], ["O", "4e", 0.4293, 0.5983, 0.7664]]}}, "notes_on_the_results": {"notes": ["Through its 4 O, In shares a corner with 1 In (In–O–In 180°). That count leaves out Cs.", "The relaxed crystal is itself among the listed phases, one from the Materials Project, and the Materials Project or the COD lists a sample in its space group.", "No moments survive from a start with parallel spins.", "The band gap is indirect, from a point near k = (0.19, 0, −0.48) to Γ. The least direct gap lies at Γ. Here k is in the reciprocal axes of the conventional cell."], "on_the_method": {"known_error": "On compounds with a large volume per atom in our tests, it missed measured formation enthalpies by 0.06 eV per atom and volumes by 1.7% on average. Its competing phases and elements may have used any of our builds. Put on one zero, their energies agreed within 0.13 meV per atom in nine of ten, but about one magnetic run in fifty ended in another state."}}, "run_times": {"relaxation_and_ground_state": ["The learned potential PET-MAD, first guess at the structure, which DFT may not use (34 atoms): 14 s on 4 vCPUs (Intel Xeon).", "r²SCAN+rVV10 single point, 2 runs (34 atoms): 19 s (12 k-points, spin-polarised) and 19 s (42 k-points) on 16 vCPUs (AMD EPYC).", "r²SCAN+rVV10 relaxation (34 atoms, 12 k-points, 5 steps): 17 s on 16 vCPUs (AMD EPYC).", "r²SCAN+rVV10 single point with band energies, 2 runs (34 atoms, 12 k-points): 14 s (bands at 11 k-points) and 25 s (bands at 43 k-points) on 16 vCPUs (AMD EPYC).", "Together these used 26 vCPU-minutes."]}}